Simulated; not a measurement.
{"formula": "NiCu", "space_group": "P6_3/mmc", "property": "phonon-limited electrical resistivity", "method": {"name": "An attempt at harmonic phonons and their coupling to the electrons by linear response in r²SCAN, without spin–orbit coupling, and then at the Boltzmann equation, whose result our own script scales to the converged plasma energy", "program": "dft", "known_error": "In our tests it gave 0.35 to 1.6 times the measured resistivities of 37 compounds, and typically 0.85 times."}, "notes": ["Its metals are perfectly ordered here, and a real alloy of them may not be. The resistivity is the ordered model's. Scattering by disorder is left out, and can far outweigh the phonons', so the disordered alloy's may be many times higher.", "Spin fluctuations are left out, and if they are strong here they would add to the resistivity."], "caution": "Some of these results are doubtful; see the notes after them.", "values": {"resistivity_300K_microohm_cm": null}, "structure": {"cell": {"a": 2.478, "c": 8.193}, "sites": [["Ni", "2c", "1/3", "2/3", 0.25], ["Cu", "2a", 0, 0, 0]], "relaxed_in": "r²SCAN", "starting_structure": "a calculated one from the Alexandria database"}, "ground_state": {"method": "r²SCAN", "program": "dft", "energy_above_hull_meV_per_atom": 49, "magnetic_order": "antiferromagnetic", "kind_of_order_is_decided_in_this_method": false}, "notes_on_the_results": {"notes": ["No value is given. The ground state has moments, which a run in PBEsol didn't keep, and this calculation is of the crystal without them.", "The run's numbers follow all the same. They may be far off.", "The DFT code relaxed the crystal again in r²SCAN, where its volume is 0.3% smaller. Linear response gave its harmonic phonons and their coupling to the electrons, on a mesh that stands for a supercell 12 Å wide. The electrons' smearing of 0.4 eV, with which the phonons were calculated, can hide a weak charge-density wave. For the sums over the Fermi surface, the phonons and their coupling were interpolated onto a much denser mesh.", "By the Boltzmann equation, phonons give a perfect crystal 4.06 μΩ cm at 300 K, as the inverse of its mean conductivity. It is 3.92 in the plane of a and b, and 4.36 along c.", "Carriers, in r²SCAN: a plasma energy of 5.53 eV, 0.73 states per eV per atom at the Fermi level, and a root mean square speed of 0.42 × 10⁶ m/s. The plasma energy is a root mean square over directions. It is 5.96 in the plane of a and b, and 4.55 along c.", "Scattering: λ = 0.13, and λ_tr = 0.12 with each collision counted by how much it turns the current. Half of λ_tr comes from phonons under 24.3 meV. The lifetime, by Drude's formula, is 39.5 fs.", "In μΩ cm, the resistivity is 1207 λ_tr over the square of the plasma energy in eV, times 0.93 for how fully 300 K excites the phonons, and times 0.91 for the rest: the current favours the states that scatter least, and the bands change within kT of the Fermi level. With only the temperature and the phonons' excitation changed, as in Ziman's formula, it rises by 0.383% per K at 300 K, and falls to 0.44 μΩ cm at 77 K, where that formula errs high. Half of the resistivity at 77 K comes from phonons under 19.9 meV.", "The mean free path, weighted by the current, is 20.5 nm. A square wire 8 nm wide along a, the best of three directions at right angles, would have 9.08 μΩ cm, if its walls scatter every electron diffusely. Wires in other directions may differ: in our two tests on cubic metals, they gave up to 7% more in NiAl, and about twice as much in ReO₃.", "By Drude's formula, the resistivity is scaled from the plasma energy on the Fermi surface's mesh to the converged one. The mean free path isn't scaled, and its change with the mesh isn't given. With an eighth of the points on the mesh for the Fermi surface, the resistivity comes out within 1%, and changes by up to 3% along single directions, and the wire's differs by 1%. The full mesh's density of states is within 3% of the converged one. The phonons' own mesh wasn't refined. At q = (0.5, 0, 0) and q = (0.5, 0, 0.5) in the reciprocal axes of the cell that is given, where a distortion would double the primitive cell, the phonons are merely interpolated, so an instability there could be missed.", "The remaining notes are on the crystal's structure and ground state.", "Another structure of this formula, one from the Materials Project in space group R-3m, lies 10 meV per atom below the crystal.", "The magnetic order is undecided, since the lowest states are too close to rank with confidence. DFT often gives a metal weak moments that the real one lacks, so this one's may not be real."]}, "run_times": {"this_property": ["r²SCAN single point (4 atoms, 243 k-points): 8 s on 4 vCPUs (Intel Xeon).", "r²SCAN relaxation (4 atoms, 1,125 k-points, 6 steps): 16 s on 4 vCPUs (Intel Xeon).", "r²SCAN relaxation (4 atoms, 5,832 k-points, 5 steps): 9 s on 16 vCPUs (AMD EPYC).", "r²SCAN DFPT electron–phonon coupling with its ground state, Boltzmann resistivity and Eliashberg equations (4 atoms, 1,350 k-points, 50-point q-mesh, 25,600-point fine k- and q-mesh): 4.8 min on 60 vCPUs (AMD EPYC).", "Together these used 4.9 vCPU-hours."]}}